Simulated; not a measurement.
{"film": "hydrogenated amorphous silicon nitride (SiN:H) with 20% H", "guest": "Pb", "charge": "0", "method": "Plane-wave PAW DFT in our DFT code, at Γ, in fixed periodic cells with one added atom of the guest. Many starts were proposed by a learned potential, and r²SCAN found every structure here, with a cutoff of 330 eV, coarse grids and a held total spin. Energies are single points at those structures, with a free spin and the program's search for lower electronic states, in r²SCAN, r²SCAN+rVV10 and PBEsol at 570 eV, and in HSE06 and DD-PBE0 at 510 eV. (The cutoffs are smooth, and the program's warnings quote their upper ends, 10% higher.) Another method may prefer another site, spin or path than r²SCAN's. DD-PBE0 is PBE0 with 1/ε∞ of exact exchange, here 0.28. A full shell with a wide gap was tested for a magnetic state only in r²SCAN. There is no spin–orbit coupling, and no thermal or zero-point term. A cell's highest filled and lowest empty Kohn–Sham levels are given where they lie at the guest, shifted for its images, which can put them outside the gap.", "cells": "The film is modelled by 5 periodic cells, with no surface, which were chosen from 12 for a low energy and a wide gap. Each was built from chosen groups, with no dangling bond, by Wooten, Winer and Weaire's bond switching on our own rough springs, at a chosen 2.5 g/cm³, so its chemistry is assumed, and a deposited film has more defects. The learned potential PET-MAD-S 1.6 then relaxed each, with or without a brief anneal, and kept whichever of 40 or more local disturbances lowered it, and r²SCAN+rVV10 relaxed it to zero stress. This record uses 4 of them. Once relaxed, the fourth has one twofold N.", "check_against_measurements": "This film and charge haven't been checked. In the method's main check, which it missed, singly charged ions' barriers in SiO₂ and As₂Se₃ were about a quarter too low. Six looser comparisons were from 56% too low to 31% too high, and four disputed or doubtful measurements were missed by factors of 2 to 9.", "known_errors": "Cells' barriers scatter by a median 21% of their mean. A missed chain leaves a barrier too high, and a missed site too low. Searched twice as hard from another seed, 11 barriers under 2.8 eV moved by a mean of 7% (37% at worst). Higher ones are usually too high: 11 moved by a mean of 12% (39% at worst), mostly downwards. The RPA, at r²SCAN's structures, differed from 113 full shells' barriers by a mean of 4%, and VASP's r²SCAN from 14 barriers by 1%. In cells four times as large, 9 barriers at charge +1 moved by a mean of 1.4%, and 3 other saddles weren't found again. Real films have rarer and deeper traps, and other defects, than a few small cells do.", "film_alone": {"atoms_in_a_cell": {"Si": 44, "N": 62, "H": 26}, "density_g_per_cm3": 2.55, "r²SCAN_permittivity_at_Γ_as_a_median_of_three_cells": {"static": 6.71, "optical": 3.53}, "gap_at_Γ_eV": {"r²SCAN": 4.3, "r²SCAN+rVV10": 4.19, "PBEsol": 3.71, "HSE06": 5.17, "DD-PBE0": 6.19}, "flaws_summed_over_these_cells": {"N with 4 bonds": 1, "N with 2 bonds": 1}}, "definitions": "A cell's barrier is the highest top on the lowest chain of hops found that takes the guest from its lowest site to a site at least 10 Å away, and counts from the lowest site. The search, in r²SCAN, pulled the guest from the low sites in many directions, ran elastic bands between some of them, converged the saddles that mattered, and relaxed to both sides of each. The other methods were run only at the first site and r²SCAN's one or two highest tops, so they can miss their own highest. It's that atom's own barrier, with no field and no other defect. The charge is the whole cell's, and the barrier has no correction for its images. The film's strain energy is that of its atoms as they stand, with the guest taken away, over the untouched film. Its lasting change compares the last site with the first, each emptied and relaxed. Two of the film's atoms count as bonded up to 0.33 Å over their covalent radii's sum, unless both are Si, Ge, B or P and they share two or more N, O or C neighbours. A bond is listed as broken or made only if their distance also changes by over 0.5 Å, and a metal's contacts with metals, Si or Ge aren't listed.", "this_charge's_mean_energy_over_the_stablest_at_mid-gap_eV": {"r²SCAN": 0.0, "HSE06": 0.0}, "mean_barrier_eV": {"r²SCAN": 3.94, "r²SCAN+rVV10": 3.92, "PBEsol": 3.46, "HSE06": 3.9, "DD-PBE0": 3.93}, "methods_spread_percent_of_r²SCAN's": 12, "methods_agree_on_the_cells'_order": true, "rates": {"about": "log₁₀ of the rate a second of such a move, from each method's mean barrier, with an assumed prefactor of 10¹³ a second, no field, and the film and the charge unchanged. An error of 0.2 eV is 1.5 powers of ten at 400 °C.", "100 °C": {"r²SCAN": -40.2, "r²SCAN+rVV10": -39.9, "PBEsol": -33.7, "HSE06": -39.7, "DD-PBE0": -40.1, "r²SCAN's_slowest_and_fastest_cells": [-58.5, -26.4]}, "400 °C": {"r²SCAN": -16.5, "r²SCAN+rVV10": -16.3, "PBEsol": -12.9, "HSE06": -16.2, "DD-PBE0": -16.4, "r²SCAN's_slowest_and_fastest_cells": [-26.6, -8.8]}}, "by_cell": {"cell 1": {"search": "8 paths that a learned potential proposed, 635 pulls (44 of them drawing together atoms of the film that had lost a bond) and 10 bands met 171 sites and 54 converged saddles, in 20,630 force calls, of which the last 7,547 gained little or nothing.", "barrier_eV": {"r²SCAN": 2.92, "r²SCAN+rVV10": 2.93, "PBEsol": 2.64, "HSE06": 2.86, "DD-PBE0": 2.88}, "r²SCAN": {"lowest_site": {"film's_bonds_changed": {"broken": {"Si–N": 1, "N–H": 1}, "made": {"Si–H": 1}}, "neighbours_Å": "N 2.43, N 2.49, N 2.70", "guest's_Bader_charge_e": 1.26, "cell's_moment_μB": 0, "lowest_empty_level": {"over_the_film's_valence_edge_eV": 3.22, "share_on_the_guest": 0.46}, "film's_strain_energy_eV": 4.72, "atoms_within_3.6_Å_of_the_guest_xyz": "N -1.83 -0.61 -1.47; N -0.61 -2.32 0.66; N -1.60 -0.17 2.17; H -0.86 -2.63 -0.27; N 0.97 1.51 2.23; H -0.45 2.31 -1.74; N -0.16 1.62 -2.44; Si -2.00 -1.74 1.52; N 2.48 1.80 0.13; H 2.94 0.13 -1.18; Si -1.56 0.54 -2.72; N -1.58 2.45 1.51; N 2.14 -2.40 1.30; Si -2.65 1.21 1.91; Si 2.62 1.46 1.86; Si -0.01 2.88 2.07; H 0.85 1.24 3.22"}, "highest_top": {"distance_from_the_lowest_site_Å": 6.4, "film's_bonds_changed_since_then": "none", "neighbours_Å": "H 2.21, H 2.31, N 2.35, H 2.37, N 2.63, N 2.76", "guest's_Bader_charge_e": 1.25, "cell's_moment_μB": 0, "lowest_empty_level": {"over_the_film's_valence_edge_eV": 2.4, "share_on_the_guest": 0.46}, "film's_strain_energy_eV": 5.73, "atoms_within_3.6_Å_of_the_guest_xyz": "H -1.13 0.87 1.69; H -0.77 -1.27 1.76; N 1.53 -0.11 -1.77; H -1.43 0.95 -1.63; N 1.20 0.49 2.29; N -2.67 -0.68 0.08; H 1.74 0.85 -2.04; H 2.12 0.14 2.03; Si 0.20 -0.85 2.81; N 2.09 -2.13 0.09; Si 2.81 -0.81 -0.77; Si -2.57 0.55 1.50; Si -2.66 0.10 -1.51; N 3.37 0.43 0.22"}, "hops": [{"top_eV": 1.16, "top_is": "the highest point of a pull or a band, as no saddle converged", "neighbours_at_the_top_Å": "N 2.26, N 2.42", "next_site_eV": 0.26, "neighbours_there_Å": "N 2.49, N 2.56, N 2.62", "guest_moves_Å": 0.2, "film's_largest_move_Å": 2.4}, {"top_eV": 1.41, "neighbours_at_the_top_Å": "N 2.59, N 2.60, N 2.61, Si 2.77", "next_site_eV": 0.78, "neighbours_there_Å": "H 2.29, N 2.49, N 2.75", "guest_moves_Å": 3.6, "film's_largest_move_Å": 1.4}, {"top_eV": 1.17, "neighbours_at_the_top_Å": "H 2.19, N 2.48, N 2.54, N 2.74", "next_site_eV": 0.96, "neighbours_there_Å": "N 2.51, N 2.52", "guest_moves_Å": 2.0, "film's_largest_move_Å": 0.7}, {"top_eV": 2.92, "neighbours_at_the_top_Å": "H 2.21, H 2.31, N 2.35, H 2.37, N 2.63, N 2.76", "next_site_eV": 0.24, "neighbours_there_Å": "N 2.24, H 2.33, N 2.51", "guest_moves_Å": 5.2, "film's_largest_move_Å": 1.4}, {"top_eV": 0.44, "neighbours_at_the_top_Å": "N 2.21, H 2.35", "next_site_eV": 0.04, "neighbours_there_Å": "N 2.32, H 2.37, N 2.44, N 2.60", "guest_moves_Å": 1.5, "film's_largest_move_Å": 1.4, "lesser_sites_passed": 1}, {"top_eV": 0.69, "neighbours_at_the_top_Å": "N 2.22", "next_site_eV": 0.0, "neighbours_there_Å": "N 2.43, N 2.49, N 2.70", "guest_moves_Å": 4.1, "film's_largest_move_Å": 1.3}], "film's_bonds_changed_at_the_end": "none", "lasting_change_in_the_film_eV": 0.0}}, "cell 2": {"search": "8 paths that a learned potential proposed, 357 pulls (53 of them drawing together atoms of the film that had lost a bond) and 9 bands met 186 sites and 45 converged saddles, in 15,776 force calls, of which the last 7,182 gained little or nothing.", "barrier_eV": {"r²SCAN+rVV10": 4.16, "PBEsol": 3.56, "HSE06": 4.07, "DD-PBE0": 4.1}, "r²SCAN": {"lowest_site": {"film's_bonds_changed": {"broken": {"N–H": 1}, "made": {"Si–H": 1}}, "neighbours_Å": "N 2.28, N 2.62", "guest's_Bader_charge_e": 1.26, "cell's_moment_μB": 0, "film's_strain_energy_eV": 5.54, "atoms_within_3.6_Å_of_the_guest_xyz": "N -1.22 -1.14 1.56; H 2.09 1.11 0.78; N -1.90 0.76 -1.64; H -1.81 1.69 -1.20; N 0.38 -2.45 -1.50; H 0.26 0.64 2.85; H 0.66 2.81 0.94; H -0.62 -2.52 -1.70; N 0.96 -2.64 1.68; H 2.66 -0.77 1.76; Si 0.81 -3.19 0.04; Si -0.38 -2.19 2.59; H 1.75 -0.49 -2.93; N 3.20 -0.91 0.91; N -3.44 0.08 0.70; Si -2.87 -1.42 1.49; N -0.05 3.51 0.74"}, "highest_top": {"distance_from_the_lowest_site_Å": 8.9, "film's_bonds_changed_since_then": {"broken": {"Si–H": 1, "N–H": 1}, "made": {"Si–H": 1, "N–H": 1}}, "neighbours_Å": "N 2.29, N 2.40, N 2.53, N 2.65, Si 2.85", "guest's_Bader_charge_e": 1.25, "cell's_moment_μB": 0, "lowest_empty_level": {"over_the_film's_valence_edge_eV": 2.81, "share_on_the_guest": 0.52}, "film's_strain_energy_eV": 7.88, "atoms_within_3.6_Å_of_the_guest_xyz": "N 0.43 -2.05 -0.91; N -0.39 0.78 -2.23; N -1.29 2.17 0.10; N 0.30 0.76 2.52; H 1.31 -1.85 -1.39; H 0.58 0.91 -2.64; Si -0.52 2.17 1.77; Si 0.92 -2.63 0.75; N 2.40 1.60 0.37; Si -0.62 2.42 -1.63; N -0.03 -2.13 2.13; H 2.94 1.19 -0.39; N 2.49 -1.88 0.77; H 1.12 1.29 2.87; Si 0.70 -0.84 3.17; Si 1.62 3.08 -0.03; N 1.00 2.99 -1.58; Si -0.66 -2.76 -2.11"}, "hops": [{"top_eV": 3.38, "top_is": "the highest point of a pull or a band, as no saddle converged", "neighbours_at_the_top_Å": "N 2.43, N 2.43, N 2.49, N 2.67", "next_site_eV": 0.24, "neighbours_there_Å": "N 2.31, N 2.60", "guest_moves_Å": 0.1, "film's_largest_move_Å": 1.7, "lesser_sites_passed": 1}, {"top_eV": 2.4, "neighbours_at_the_top_Å": "H 2.27, H 2.37, N 2.44, N 2.61", "next_site_eV": 0.91, "neighbours_there_Å": "H 2.14, H 2.24, N 2.52, N 2.60, N 2.71", "guest_moves_Å": 1.8, "film's_largest_move_Å": 5.5, "lesser_sites_passed": 5}, {"top_eV": 2.34, "neighbours_at_the_top_Å": "H 1.89, H 2.04", "next_site_eV": 0.36, "neighbours_there_Å": "N 2.29, N 2.50, N 2.57", "guest_moves_Å": 5.3, "film's_largest_move_Å": 1.3, "lesser_sites_passed": 9}, {"top_eV": 2.73, "neighbours_at_the_top_Å": "H 2.03, N 2.60", "next_site_eV": 0.59, "neighbours_there_Å": "H 2.19, N 2.42, N 2.51, N 2.73", "guest_moves_Å": 7.0, "film's_largest_move_Å": 2.1, "lesser_sites_passed": 3}, {"top_eV": 2.65, "neighbours_at_the_top_Å": "H 2.27, N 2.39, N 2.45", "next_site_eV": 0.66, "neighbours_there_Å": "N 2.54, N 2.55, N 2.75", "guest_moves_Å": 5.3, "film's_largest_move_Å": 1.8}, {"neighbours_at_the_top_Å": "N 2.29, N 2.40, N 2.53, N 2.65, Si 2.85", "next_site_eV": 2.8, "neighbours_there_Å": "N 2.44", "guest_moves_Å": 4.1, "film's_largest_move_Å": 1.4, "lesser_sites_passed": 1}], "film's_bonds_changed_at_the_end": {"broken": {"Si–H": 1, "N–H": 1}, "made": {"Si–H": 1, "N–H": 1}}, "lasting_change_in_the_film_eV": -0.17}}, "cell 3": {"search": "7 paths that a learned potential proposed, 287 pulls (53 of them drawing together atoms of the film that had lost a bond) and 12 bands met 146 sites and 32 converged saddles, in 12,103 force calls, of which the last 7,633 gained little or nothing.", "barrier_eV": {"r²SCAN": 3.37, "r²SCAN+rVV10": 3.31, "PBEsol": 2.66, "HSE06": 3.35, "DD-PBE0": 3.43}, "r²SCAN": {"lowest_site": {"film's_bonds_changed": {"broken": {"Si–N": 2}, "made": {"Si–Si": 1}}, "neighbours_Å": "N 2.21, N 2.42, N 2.70", "cell's_moment_μB": 0, "film's_strain_energy_eV": 5.69, "atoms_within_3.6_Å_of_the_guest_xyz": "N 1.81 0.55 1.16; N -0.47 2.25 -0.77; H -1.29 -1.17 -2.04; N -1.42 1.63 1.61; H 1.66 0.47 2.15; H -2.35 -0.98 1.08; N 2.22 -0.99 -1.63; N 0.82 1.08 -2.64; N -2.23 -0.88 -1.81; H -0.33 -2.98 -0.51; Si -0.65 3.01 0.71; H -1.21 1.62 2.61; N -2.58 -1.93 0.84; Si 2.42 0.62 -2.27; Si 0.37 2.69 -2.13; Si 3.35 0.95 0.67; H 1.21 -2.89 1.68"}, "highest_top": {"distance_from_the_lowest_site_Å": 8.6, "film's_bonds_changed_since_then": {"broken": {"Si–Si": 1}, "made": {"Si–N": 2}}, "neighbours_Å": "N 2.38, N 2.47, N 2.61, N 2.66, Si 2.75", "guest's_Bader_charge_e": 0.56, "cell's_moment_μB": 0, "film's_strain_energy_eV": 2.96, "atoms_within_3.6_Å_of_the_guest_xyz": "N -1.60 1.76 0.13; N -2.36 -0.62 -0.39; H -1.69 1.48 1.11; N 2.23 0.32 1.32; N -0.12 -2.07 -1.67; H -1.29 -0.64 2.30; Si 1.28 -0.94 -2.24; H 2.49 -0.66 1.32; Si -2.43 -0.81 1.38; Si 2.67 1.23 -0.14; N 2.39 0.46 -1.69; H 0.19 -2.83 -1.07; Si -1.87 -1.67 -1.74; Si -2.75 1.00 -0.95; N 0.69 2.21 2.22; Si -0.93 0.69 -3.21; Si 1.77 1.03 2.88; H -0.42 -1.98 2.97; N 2.11 2.91 -0.05"}, "hops": [{"top_eV": 1.97, "neighbours_at_the_top_Å": "N 2.33, N 2.69", "next_site_eV": 1.07, "neighbours_there_Å": "H 2.25, N 2.57, N 2.58", "guest_moves_Å": 2.9, "film's_largest_move_Å": 2.1, "lesser_sites_passed": 1}, {"top_eV": 1.53, "neighbours_at_the_top_Å": "N 2.61", "next_site_eV": 0.38, "neighbours_there_Å": "H 1.84, Si 2.78", "guest_moves_Å": 1.7, "film's_largest_move_Å": 2.3}, {"top_eV": 1.5, "neighbours_at_the_top_Å": "H 1.86, H 2.09, Si 2.68, N 2.71", "next_site_eV": 1.12, "neighbours_there_Å": "H 1.89, H 2.32, N 2.57, N 2.67, Si 2.67", "guest_moves_Å": 1.5, "film's_largest_move_Å": 2.0}, {"top_eV": 2.38, "neighbours_at_the_top_Å": "H 1.85, H 2.31, N 2.64, N 2.69, N 2.75", "next_site_eV": 0.16, "neighbours_there_Å": "N 2.60, Si 2.61", "guest_moves_Å": 2.4, "film's_largest_move_Å": 2.2}, {"top_eV": 3.37, "neighbours_at_the_top_Å": "N 2.38, N 2.47, N 2.61, N 2.66, Si 2.75", "next_site_eV": 1.03, "neighbours_there_Å": "N 2.28, Si 2.52, N 2.73", "guest_moves_Å": 5.3, "film's_largest_move_Å": 2.3}], "film's_bonds_changed_at_the_end": {"broken": {"Si–Si": 1, "Si–N": 1}, "made": {"Si–N": 2}}, "lasting_change_in_the_film_eV": 0.0}}, "cell 4": {"search": "14 paths that a learned potential proposed, 1224 pulls (316 of them drawing together atoms of the film that had lost a bond) and 31 bands met 592 sites and 132 converged saddles, in 61,690 force calls, of which the last 14,885 gained little or nothing. It had gone on from a lower site that was found after it first ended.", "barrier_eV": {"r²SCAN": 5.29, "r²SCAN+rVV10": 5.26, "PBEsol": 4.98, "HSE06": 5.31, "DD-PBE0": 5.3}, "r²SCAN": {"lowest_site": {"film's_bonds_changed": {"broken": {"Si–N": 3, "N–H": 1}, "made": {"Si–N": 3, "Si–H": 1}}, "neighbours_Å": "N 2.29, N 2.54, N 2.62", "guest's_Bader_charge_e": 1.25, "cell's_moment_μB": 0, "film's_strain_energy_eV": 3.15, "atoms_within_3.6_Å_of_the_guest_xyz": "N 2.17 0.73 0.12; H 0.30 0.10 -2.36; H 1.47 -1.48 -1.19; N 1.23 -0.43 2.18; N -0.91 -2.28 0.93; H -1.65 -2.23 0.23; N 0.82 2.49 -1.42; H -2.06 1.78 1.36; Si 2.67 0.51 1.70; N -1.62 -0.30 2.76; Si 2.26 2.26 -0.45; Si 0.49 1.52 -2.81; Si -0.01 0.26 3.24; H -0.07 1.72 3.04; Si 1.55 -2.10 2.47"}, "highest_top": {"distance_from_the_lowest_site_Å": 8.7, "film's_bonds_changed_since_then": {"broken": {"Si–N": 4, "Si–H": 1, "N–H": 1}, "made": {"Si–H": 1, "Si–N": 3, "Si–Si": 1, "N–H": 1}}, "neighbours_Å": "N 2.31, N 2.39, N 2.53", "guest's_Bader_charge_e": 1.29, "cell's_moment_μB": 0, "lowest_empty_level": {"over_the_film's_valence_edge_eV": 2.26, "share_on_the_guest": 0.49}, "film's_strain_energy_eV": 6.94, "atoms_within_3.6_Å_of_the_guest_xyz": "N -1.09 0.82 -1.87; N -2.17 -0.52 0.84; N 1.46 -0.78 1.92; H 2.08 1.38 0.72; H -1.55 1.64 -1.51; Si 2.64 0.03 0.96; H -2.11 -0.45 1.86; N 1.30 -0.01 -2.55; H 1.10 -0.19 2.67; H 0.40 2.80 0.60; N 2.83 -0.70 -0.62; N -2.06 -1.84 -1.48; Si -2.30 -2.22 0.25; Si 0.22 1.15 -3.00; Si -2.36 -0.30 -2.20; N -1.02 -3.17 1.05; Si -3.45 0.65 0.36; H 1.36 -0.80 -3.19; Si 2.89 0.39 -2.04"}, "hops": [{"top_eV": 4.1, "neighbours_at_the_top_Å": "N 2.27, H 2.35, N 2.48, N 2.65", "next_site_eV": 1.79, "neighbours_there_Å": "H 2.24, N 2.27, N 2.54, N 2.60", "guest_moves_Å": 0.3, "film's_largest_move_Å": 5.4, "lesser_sites_passed": 5}, {"top_eV": 3.46, "neighbours_at_the_top_Å": "H 2.23, N 2.27, N 2.52, N 2.60", "next_site_eV": 1.51, "neighbours_there_Å": "H 2.25, N 2.27, N 2.51, N 2.60", "guest_moves_Å": 0.1, "film's_largest_move_Å": 1.9, "lesser_sites_passed": 2}, {"top_eV": 4.43, "neighbours_at_the_top_Å": "H 2.08, N 2.16", "next_site_eV": 0.95, "neighbours_there_Å": "N 2.33, N 2.40", "guest_moves_Å": 5.4, "film's_largest_move_Å": 2.5, "lesser_sites_passed": 2}, {"top_eV": 3.58, "neighbours_at_the_top_Å": "H 1.89, N 2.39, N 2.58", "next_site_eV": 1.59, "neighbours_there_Å": "H 1.90, N 2.36, N 2.42", "guest_moves_Å": 0.6, "film's_largest_move_Å": 3.5, "lesser_sites_passed": 5}, {"top_eV": 3.99, "neighbours_at_the_top_Å": "H 1.86, H 2.28", "next_site_eV": 1.9, "neighbours_there_Å": "H 1.88, N 2.34, N 2.45", "guest_moves_Å": 3.3, "film's_largest_move_Å": 4.9, "lesser_sites_passed": 5}, {"top_eV": 5.29, "neighbours_at_the_top_Å": "N 2.31, N 2.39, N 2.53", "next_site_eV": 3.49, "neighbours_there_Å": "H 2.33, N 2.39, N 2.50", "guest_moves_Å": 8.9, "film's_largest_move_Å": 5.9, "lesser_sites_passed": 8}], "film's_bonds_changed_at_the_end": {"broken": {"Si–N": 4, "Si–H": 1, "N–H": 1}, "made": {"Si–H": 1, "Si–N": 3, "N–H": 1}}, "lasting_change_in_the_film_eV": 0.29}}}, "run_times": ["further relaxations at one charge, in r²SCAN at the searches' cutoff, in our DFT code, 4 runs (133 atoms): 582 to 2,153 s each on 8 vCPUs (AMD EPYC, Intel Xeon).", "a stretch of the search for hops, in r²SCAN at the searches' cutoff, in our DFT code, 18 runs (133 atoms): 4 to 8,822 s each on 16 vCPUs (AMD EPYC, AMD EPYC 9755, Intel Xeon).", "searches for saddles and their ends with a learned potential, and not DFT, 10 runs (133 atoms): 213 to 377 s each on one shared H100.", "saddles from proposed paths, in r²SCAN at the searches' cutoff, in our DFT code, 4 runs (133 atoms): 2,948 to 10,576 s each on 8 vCPUs (AMD EPYC, Intel Xeon).", "single points in r²SCAN, with the search for lower states, in our DFT code, 16 runs (132 to 133 atoms): 87 to 1,492 s each on 8 vCPUs (AMD EPYC, AMD EPYC 9755, Intel Xeon).", "single points in r²SCAN, then r²SCAN+rVV10, then PBEsol, with the search for lower states, in our DFT code, 8 runs (133 atoms): 131 to 478 s each on 8 vCPUs (AMD EPYC 9755, Intel Xeon).", "single points in HSE06, then DD-PBE0, with the search for lower states, in our DFT code, 8 runs (133 atoms): 25 to 36 s each on one H100.", "relaxations of the film with the guest taken out, in r²SCAN at the searches' cutoff, in our DFT code, 5 runs (132 atoms): 202 to 597 s each on 4 vCPUs (AMD EPYC 9755, Intel Xeon).", "bands that could complete a lower chain, in r²SCAN at the searches' cutoff, in our DFT code, 2 runs (133 atoms): 47 s each on one H100.", "a stretch of the search for hops, in r²SCAN at the searches' cutoff, in our DFT code, 3 runs (133 atoms): 332 to 2,455 s each on one H100.", "saddles from proposed paths, in r²SCAN at the searches' cutoff, in our DFT code (133 atoms): 188 s on one H100."]}